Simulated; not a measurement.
{"formula": "YScO3", "space_group": "Ibca", "property": "core-level shift in X-ray photoemission", "of": {"line": "Sc 2p", "reference": "scandium, in space group 194"}, "method": {"name": "r²SCAN without spin–orbit coupling, with a core electron taken out of one atom in a supercell of 40 atoms, and the valence electrons relaxed (ΔSCF). Our own script subtracts the reference crystal's result", "program": "VASP 6.6.1, with our DFT code and pydefect 0.10.1 for a charged supercell's images", "known_error": "In our tests on 16 lines of oxides with a gap, 11 shifts were 0.4 to 1.5 eV above the measured ones, by 1.1 on average, and the others, which were Ti's and those of the narrow-gap Bi₂O₂Se, were up to 0.8 below them."}, "notes": ["The hole leaves the supercell charged. The screening part includes a correction of +0.64 eV for its periodic images, with the electrons' permittivity of 4.0 that our DFT code gives in r²SCAN.", "Counted from the valence band's top, as the known error's measurements of such crystals are too, a shift tells as much of that top as of the atom's charge. Counted from the Fermi level, as most spectra are, the line would lie higher by up to that top's real distance from the conduction band. The top is r²SCAN's, whose error differs between kinds of state, so a small shift between two crystals with unlike tops may be the functional's.", "The sites of Sc are numbered as the structure lists them, and a value without a site is the mean over its atoms.", "A positive shift is a higher binding energy than the reference's. The initial-state part is from the level's depth in the ground state, and the screening part is positive where the hole is screened less well than in the reference. Satellites, vibrations and surfaces are left out.", "The level's depth is from the crystal's own cell, and the screening part from two runs of the supercell with the same settings, with the hole and without. There the hole's atom is a species of its own, and the others may have softer PAW files.", "The reference was calculated at its measured structure.", "The remaining notes are on the crystal's structure and ground state.", "The gap in r²SCAN is typically 20 to 30% too narrow, by our tests."], "caution": "The crystal's structure or ground state is in some doubt; see the notes after the results.", "values": {"binding_energy_from_the_valence_band_top_eV": 398.69, "binding_energy_shift_eV": 0.39, "initial_state_part_eV": -2.25, "screening_part_eV": 2.64, "binding_energy_from_the_valence_band_top_by_site_eV": {"Sc1": 398.75, "Sc2": 398.63}, "binding_energy_shift_by_site_eV": {"Sc1": 0.45, "Sc2": 0.33}, "initial_state_part_by_site_eV": {"Sc1": -2.21, "Sc2": -2.29}, "screening_part_by_site_eV": {"Sc1": 2.66, "Sc2": 2.62}, "counted_from": "the valence band's top", "reference_counted_from": "the Fermi level"}, "structure": {"cell": {"a": 10.187, "b": 10.213, "c": 10.293}, "sites": [["Y", "8d", 0.25, 0.0322, 0], ["Y", "8e", 0, 0.25, 0.0361], ["Sc", "8b", 0.25, 0.25, 0.25], ["Sc", "8c", 0.4626, 0, 0.25], ["O", "16f", 0.1098, 0.1505, 0.8744], ["O", "16f", 0.1163, 0.1082, 0.1616], ["O", "16f", 0.1577, 0.1224, 0.6182]], "relaxed_in": "r²SCAN", "starting_structure": "an ordered model of a disordered alloy, made by putting other elements into a structure from the Materials Project or the Crystallography Open Database and relaxing it with the learned potential PET-OMat"}, "ground_state": {"method": "r²SCAN", "program": "our DFT code", "energy_above_hull_meV_per_atom": 38, "magnetic_order": "none"}, "notes_on_the_results": {"notes": ["The remaining notes are on the crystal's structure and ground state.", "Another structure of this formula, one from the Materials Project in space group Pnma, lies 23 meV per atom below the crystal."]}, "run_times": {"this_property": ["Our DFT code, r²SCAN DFPT permittivity and Born charges with their ground state (40 atoms, 3×3×3 k-mesh, further k-points of its own for the field's response): 45 s on 16 vCPUs (AMD EPYC).", "pydefect, image-charge correction: 2 s on 4 vCPUs (Intel Xeon).", "Its runs, timed or not, include those on its reference."]}}